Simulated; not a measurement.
{"formula": "Sc3MoO6", "space_group": "R-3", "property": "surface energy and band edges", "of": {"face": "(1 1 -2 3)", "termination": "half a plane of O, with half a plane of Mo at 0.16 Å, half a plane of O at 0.32 Å and O at 0.50 Å beneath it as cut"}, "method": {"name": "r²SCAN+U (U = 2.7 eV on Mo) on a slab", "program": "our DFT code", "known_error": "Magnets with a gap are untested, and on ten faces of other crystals ionisation energies were on average 0.8 eV too low in r²SCAN and 0.4 eV off in HSE06, and up to 1.7 and 1.1 too low. No slab in those tests had a U."}, "notes": ["The slab was started in the crystal's magnetic order, and no other was tried at the face.", "The band edges are the crystal's own, and leave out the face's states in the gap.", "The moments are sizes, for each element's outermost atoms, however deep those lie. Each is within a sphere whose radius is about 0.4 of its atom's shortest bond, so a change in that bond at the face changes the value by that alone.", "The cut isn't flat, but goes round some atoms.", "The cut breaks 12.6 Sc–O (2.05 to 2.22 Å) and 4.6 Mo–O (2.10 to 2.13 Å) bonds per nm², for the two new faces together.", "With a U, the d or f electrons at a face may have several states, and no other was sought.", "The slab is bare and stoichiometric. A learned potential (PET-OMat) chose its cut and starting positions, from which r²SCAN+U relaxed it, with its middle held. A reconstruction may have been missed.", "The remaining notes are on the crystal's structure and ground state.", "In r²SCAN+U, our DFT code puts Mo₂O₃, of which our lists have no measured sample, 0.2 eV per Mo below a mixture of Mo and MoO₂, with the metal at its fitted energy. VASP, whose U acts on other orbitals, puts it 0.1 eV above. So the energy of a reaction in which trivalent Mo changes its valence is unsure by a few tenths of an eV per Mo, which can bear on the energy above the hull.", "The gap in r²SCAN+U may be too narrow, but a U on Mo or W can also open a gap in a crystal that is really a metal.", "r²SCAN+U can choose the wrong magnetic order, or give one to a crystal that really has none."], "structure": {"cell": {"a": 8.915, "c": 10.51}, "sites": [["Sc", "18f", 0.0404, 0.2658, 0.2083], ["Mo", "3a", 0, 0, 0], ["Mo", "3b", 0, 0, 0.5], ["O", "18f", 0.0213, 0.218, 0.4005], ["O", "18f", 0.0273, 0.1875, 0.8674]], "relaxed_in": "r²SCAN+U (U = 2.7 eV on Mo)", "starting_structure": "a calculated one from the Alexandria database", "slab": {"atoms": 240, "thickness_A": 16.5, "surface_cell": {"a": 12.45, "b": 15.31, "gamma": 113.4}}}, "values": {"surface_energy_J_per_m2": 1.46, "ionisation_energy_eV": 5.1, "electron_affinity_eV": 2.07, "gap_at_face_eV": 2.15, "filled_surface_states_above_valence_top_eV": 0.35, "empty_surface_states_below_conduction_bottom_eV": 0.54, "tensile_surface_stress_averaged_over_directions_N_per_m": 0.7, "outer_atoms_move_out_from_slab_middle_A": {"O": -0.28}, "moment_within_spheres_of_topmost_atoms_μB": {"Mo": 1.41}, "their_moment_within_spheres_in_the_crystal_μB": {"Mo": 1.74}}, "ground_state": {"method": "r²SCAN+U", "program": "our DFT code", "energy_above_hull_meV_per_atom": 18, "magnetic_order": "antiferromagnetic"}, "notes_on_the_results": {"notes": ["A calculation of the band edges in HSE06 failed, since the slab's spins changed in one of its runs."]}, "run_times": {"this_property": ["The learned potential PET-OMat, first guess at the structure, which DFT may not use (40 atoms): 12 s on 4 vCPUs (AMD EPYC).", "The learned potential PET-OMat, screening and relaxations of candidate slabs, 5 runs: from 11 s (at most 96 atoms) to 11 min (at most 200 atoms, 9 faces) on 16 vCPUs, summing to 17 min.", "Our DFT code, r²SCAN+U relaxation in a fixed cell, 4 runs (4 k-points, spin-polarised, cell with vacuum): from 2.8 min (80 atoms, 7 steps) to 7.6 min (160 atoms, 6 steps) on 16 vCPUs (AMD EPYC), summing to 23 min.", "Our DFT code, r²SCAN+U relaxation in a fixed cell, 2 runs (spin-polarised, cell with vacuum): 6.9 min (240 atoms, 4 k-points, 5 steps) and 10 min (200 atoms, 6 k-points, 7 steps) on 32 vCPUs (AMD EPYC).", "Our DFT code, r²SCAN+U single point, 3 runs (spin-polarised): from 6 s (40 atoms, 96 k-points) to 14 s (120 atoms, 9 k-points, cell with vacuum) on one H100 GPU, summing to 28 s.", "Our DFT code, r²SCAN+U single point, 12 runs (spin-polarised): from 48 s (40 atoms, 36 k-points) to 20 min (200 atoms, 6 k-points, cell with vacuum) on 16 vCPUs, summing to 62 min.", "Our DFT code, r²SCAN+U single point, 7 runs (spin-polarised): from 6.4 min (40 atoms, 525 k-points) to 79 min (200 atoms, 35 k-points, cell with vacuum) on 32 vCPUs, summing to 3.0 h.", "Our DFT code, r²SCAN+U single point with band energies, 2 runs (spin-polarised, cell with vacuum): 14 min (240 atoms, 4 k-points, bands at 14 k-points) and 19 min (200 atoms, 12 k-points, bands at 17 k-points) on 32 vCPUs (AMD EPYC).", "Our DFT code, r²SCAN+U single point with band energies (40 atoms, 16 k-points, bands at 1 k-point, spin-polarised): 21 s on 4 vCPUs (AMD EPYC 9R45).", "Our DFT code, r²SCAN+U single point with band energies (120 atoms, 9 k-points, bands at 20 k-points, spin-polarised, cell with vacuum): 12 min on 16 vCPUs (AMD EPYC).", "Our DFT code, HSE06 single point with band energies (40 atoms, 16 k-points, bands at 1 k-point, spin-polarised): 79 s on 32 vCPUs (AMD EPYC).", "Our DFT code, PBEsol+U single point (40 atoms, 9 k-points, spin-polarised): 14 s on 4 vCPUs (AMD EPYC 9R45).", "Our DFT code, HSE06 single point (40 atoms, 16 k-points, spin-polarised): 2.6 min on 16 vCPUs (AMD EPYC).", "Our DFT code, HSE06 single point, 3 runs (spin-polarised, cell with vacuum): from 67 min (160 atoms, 1 k-point) to 2.7 h (120 atoms, 4 k-points) on 32 vCPUs, summing to 5.6 h.", "Together these used 333 vCPU-hours and 28 s of an H100.", "These runs were for 6 cuts of its faces together."]}}